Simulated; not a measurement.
{"formula": "Sc8C3OSe3", "space_group": "R-3m", "property": "relaxed structure and formation energy", "method": {"name": "r²SCAN", "program": "dft", "known_error": "On compounds other than oxides and halides in our tests, it missed measured formation enthalpies by 0.06 eV per atom and volumes by 1.6% on average. Its competing phases and elements may have used any of our builds. Put on one zero, their energies agreed within 0.13 meV per atom in nine of ten, but about one magnetic run in fifty ended in another state."}, "notes": ["A learned potential took the relaxation's first steps, and DFT finished it. No distortion of lower symmetry was looked for, except any that an order of spins or orbitals brings, so the crystal may be unstable against one.", "The hull is built from a list of measured and predicted phases of these elements, in the same method. Most of those were relaxed by a learned potential and then loosely by DFT, which in a few left the potential's cell as it was.", "In our tests the cohesive energies of 22 transition metals missed by 0.4 eV per atom on average, and a compound carries its elements' errors in proportion.", "The states at the Fermi level are averaged over about 0.1 eV.", "A label such as Sc1 counts that element's sites, in the structure's order.", "Our list of phases has no other structure of this formula, so none was compared."], "structure": {"cell": {"a": 6.89, "c": 18.128}, "sites": [["Sc", "6c", 0, 0, 0.2325], ["Sc", "18h", 0.1616, 0.8384, 0.0997], ["C", "9d", 0.5, 0, 0.5], ["O", "3b", 0, 0, 0.5], ["Se", "9e", 0.5, 0, 0]], "relaxed_in": "r²SCAN", "before_relaxation": {"source": "a calculated one from the Alexandria database", "space_group": "R-3m", "cell": {"a": 6.906, "c": 18.226}, "sites": [["Sc", "6c", 0, 0, 0.2324], ["Sc", "18h", 0.1616, 0.8384, 0.0998], ["C", "9d", 0.5, 0, 0.5], ["O", "3b", 0, 0, 0.5], ["Se", "9e", 0.5, 0, 0]]}}, "values": {"formation_energy_eV_per_atom": -1.515, "energy_above_hull_meV_per_atom": 50, "cohesive_energy_eV_per_atom": 5.88, "band_gap_eV": 0.0, "states_at_fermi_level_per_eV_per_atom": 0.38, "unenhanced_sommerfeld_coefficient_mJ_per_K2_per_mol_of_atoms": 0.91, "density_g_per_cm3": 4.33, "volume_Å3_per_atom": 16.56, "magnetic_order": "none", "dimensions_of_bonding": 3, "is_polar": false, "nearest_neighbours_Å": {"Sc–C": 2.31, "Sc–O": 2.38, "Sc–Se": 2.7}, "neighbours": {"Sc1": "3 C at 2.32 Å, 3 Se at 2.70 Å and 3 Sc at 3.08 Å [ScC₃Se₃ octahedron, angles 79 to 96°]", "Sc2": "2 C at 2.31 Å, 1 O at 2.38 Å, 2 Se at 2.71 Å and 5 Sc (1 at 3.08, 2 at 3.18 and 2 at 3.34 Å)", "C": "6 Sc (4 at 2.31 and 2 at 2.32 Å)", "O": "6 Sc at 2.38 Å", "Se": "6 Sc (2 at 2.70 and 4 at 2.71 Å)"}, "lowest_mixture_of_other_formulas": [{"formula": "Sc6C3Se2", "space_group": "C2/m", "share_of_atoms": 0.395, "formation_energy_eV_per_atom": -1.18, "structure_is_from": "Alexandria"}, {"formula": "Sc6CSe5", "space_group": "C2/m", "share_of_atoms": 0.308, "formation_energy_eV_per_atom": -1.71, "structure_is_by_analogy": true}, {"formula": "Sc2CO", "space_group": "I4_1/amd", "share_of_atoms": 0.267, "formation_energy_eV_per_atom": -2.146, "structure_is_from": "our own calculations"}, {"formula": "Sc", "share_of_atoms": 0.031}], "energy_above_that_mixture_meV_per_atom": 50}, "notes_on_the_results": {"notes": ["Through its 3 C and 3 Se, Sc1 shares edges with 12 Sc, and corners with 6 Sc (Sc–C/Se–Sc 180°). Through its 2 C, 1 O and 2 Se, Sc2 shares edges with 8 Sc, and corners with 9 Sc (Sc–C/Se/O–Sc 93 to 180°).", "The formation energy is relative to hcp Sc (ferromagnetic in r²SCAN, unlike the real metal; the moments lower that metal by about 40 meV per Sc atom), graphite, O₂ molecules and trigonal Se.", "No lower state came from starting with parallel spins."]}, "run_times": {"relaxation_and_ground_state": ["The learned potential PET-MAD, first guess at the structure, which DFT may not use (15 atoms): 18 s on 4 vCPUs (AMD EPYC).", "r²SCAN single point, 5 runs (15 atoms): from 12 s (5×5×5 k-mesh, light settings) to 23 s (7×7×7 k-mesh) on 4 vCPUs (AMD EPYC), summing to 88 s.", "r²SCAN relaxation (15 atoms, 196 k-points, 5 steps): 16 s on 16 vCPUs (AMD EPYC).", "r²SCAN single point with band energies (15 atoms, 6×6×6 k-mesh, bands at 111 k-points): 12 s on 16 vCPUs (AMD EPYC).", "Together these used 15 vCPU-minutes."]}}